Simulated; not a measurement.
{"formula": "SrIr12B6", "space_group": "R-3m", "property": "optical response and colour of a metal", "method": {"name": "r²SCAN", "program": "dft", "known_error": "In our tests on 21 metals, its reflectance near 633 nm missed the measured one by 4 percentage points in the median, but by 19 to 28 in copper, TiN and AuAl₂, and in an earlier test by 38 in VN."}, "notes": ["The spectrum is that of independent particles, without local fields or spin–orbit coupling. The free electrons' damping isn't calculated, but taken as 0.1 eV. The transitions between bands are smeared by 0.1 eV, and their lifetimes, which would smooth peaks and dips, are left out.", "A reflectance is a flat surface's at normal incidence, and the colour is that of its mirror reflection in daylight. They and ε are means over polarisations. The film is free-standing and has that mean ε, and the sunlight is AM1.5G. The sphere is far smaller than the wavelength, and a value for a range is a mean over photon energy.", "The lowest plasmon is taken as the first energy at which ε₁ rises through zero with an ε₂ under 2, or under 5 if that zero is sharp. The strongest peak of energy loss can lie far higher. Over 8 eV ε₁ often grazes zero, so the plasmon can be many eV wide, and another zero could have counted. Its energy hasn't been tested against measurement."], "values": {"unscreened_plasma_energy_of_free_electrons_eV": 2.92, "least_unscreened_plasma_energy_over_polarisations_eV": 2.77, "polarisation_of_plasmon_and_onset": "along c", "lowest_plasmon_eV": 22.13, "interband_onset_eV": null, "reflectance_percent": {"450 nm": 55, "550 nm": 56, "633 nm": 57, "650 nm": 58}, "permittivity_at_633_nm": {"ε1": 2.3, "ε2": 27}, "interband_ε2": {"0.5 eV": 81, "0.75 eV": 44, "1 eV": 30, "1.25 eV": 28, "1.5 eV": 30, "2 eV": 26, "3 eV": 17, "5 eV": 9.1}, "colour_CIELAB": {"L*": 79, "a*": 1, "b*": 0, "C*": 1}, "sunlight_absorbed_by_an_opaque_piece_percent": 42, "daylight_through_a_10_nm_film_percent": 18, "width_of_hyperbolic_range_eV": 0.0, "absorption_of_a_small_sphere_in_water_um2_per_um3": {"400 to 700 nm": 12, "700 to 1350 nm": 4.2}, "mean_interband_ε2_from_800_to_2500_nm": 37}, "structure": {"cell": {"a": 10.221, "c": 8.201}, "sites": [["Sr", "3a", 0, 0, 0], ["Ir", "18g", 0.3649, 0, 0.5], ["Ir", "18h", 0.0882, 0.9118, 0.3614], ["B", "18h", 0.1454, 0.8546, 0.6262]], "relaxed_in": "r²SCAN", "starting_structure": "a calculated one from the Alexandria database"}, "ground_state": {"method": "r²SCAN", "program": "dft", "energy_above_hull_meV_per_atom": 45, "magnetic_order": "none"}, "notes_on_the_results": {"notes": ["The free electrons' plasma energy is 2.92 eV (2.8 across c and 3.2 along c). The plasmon is given for light polarised along c, where the crystal conducts best. That polarisation's ε₁ first rises through zero at 1.16 eV, but with an ε₂ of 28 that is too damped to count as a plasmon. The lowest zero that is sharp, or has little loss, is the plasmon at 22.13 eV.", "For light polarised along c, the ε₂ of the transitions between bands is already over 1 at 0.3 eV, the lowest energy that is looked at, so no onset is given. A clear window, in which it stays under 1 just above the plasmon, is looked for only where the plasmon lies under 5 eV.", "At 633 nm, depending on the polarisation, it reflects 58% across c and 55% along c, a contrast of 4 points by the unrounded values.", "The absorption of a small sphere of it in water has no strong, clear peak between 0.5 and 5 eV, but rises to 52 μm² per μm³ by 5 eV. The sphere's plasmon needs ε₁ near −3.5 and a small ε₂.", "From 5.44 eV to 6.73 eV, ε₁ is negative for one polarisation and positive for another, and that is the widest of several such stretches. But to count as hyperbolic it has to be larger in size than ε₂ in both, and no such range is 0.05 eV wide. Within that stretch it comes nearest at 5.92 eV, where ε is −1.3 + 8.1i across c and 2.6 + 8.5i along c."]}, "run_times": {"this_property": ["r²SCAN single point with independent-particle optics (19 atoms, 275 k-points, 261 bands, k·p interpolation between the k-points): 5.3 min on 4 vCPUs (Intel Xeon)."]}}